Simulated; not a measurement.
{"film": "amorphous In–Sb oxide (In:Sb = 5:1)", "defect": "one added H", "series": "Added H atoms in amorphous In–Sb oxide (In:Sb = 5:1), from site to site", "method": "Plane-wave PAW DFT in our DFT code, at the one k-point (¼, ¼, ¼) and at the film's own fixed lattice. r²SCAN found the structures, with the middle of a smooth cutoff at 330 eV in the searches and then at 540 eV. HSE06, DD-PBE0 and HISS are single points at those structures, at 510 eV. DD-PBE0 has 1/ε∞ = 0.25 of exact exchange, by the film's calculated ε∞, and HISS is a double range-separated hybrid. An even number of electrons was relaxed without spin, and then tested for a lower magnetic state in r²SCAN, but in the hybrids only at saddles with a narrow gap. \"HSE06, relaxed\" is no single point, but has each structure converged again in HSE06. At each charge DFT relaxed starting structures about the site, and for a full shell that stayed there a learned potential proposed more. The lowest form at the site was taken, which needn't be the lowest in the cell. Where hops were searched, it then settled, step by step, into any lower minimum that it reaches with its electrons kept, either over less than 0.2 eV or, if that minimum is no hop away, by a way no higher than its lowest hop. Values are for the settled form unless they say otherwise. H was searched throughout one sphere, of radius 3.5 Å about an O, so its forms lie at different places. At +1 it's a hydroxyl. At −1 it was searched as H⁻ on metal, and separately as a hydroxyl beside two electrons that metals trap within 4.2 Å of the H, and a level takes the lower of those in each method unless it says otherwise. That second search mostly began by drawing two metals together as the O between them made way, or by making room for a lone pair on any Sn, Sb or Ge. It had no learned potential, hops or settling, so how fast its form arises is unknown, and charge 0 wasn't started from it. A hop moves an O or H by over 1.5 Å to another site, or changes what an H is bonded to. It keeps any trapped electrons at every minimum and saddle on its way, and in r²SCAN has a barrier back of at least 0.15 eV. Its barrier is r²SCAN's highest saddle over the start, with no zero-point energy or correction for images. Where it has several, those within 0.1 eV of that one were tested too, and some lower ones, as where its prefactor is large. Its rate adds the waiting time over any of them that lengthens the wait by a quarter or more in some method. An untested one may still be the slowest. A rate is along that one way, and counts no time in any minimum but the start. A hop's end may fall further. A single hop may be undone, so these aren't the activation energies of diffusion. Climbing-image nudged elastic bands (NEBs) ran towards the likeliest neighbouring minima. A saddle was sought at each hump, and any that converged was relaxed down both sides, until saddles, or NEBs with no hump, joined the two ends, or a few rounds had run. The lowest hops found are given, with each sort of end in turn. Rates are from harmonic transition-state theory with quantum modes and no thermal expansion, times Skodje and Truhlar's tunnelling factor for a parabolic barrier. A prefactor is one saddle's rate divided by exp(−barrier/kT), so it includes the zero-point energy, which the barrier leaves out. Every method's rate has r²SCAN's prefactor, in which any other mode within 15 cm⁻¹ of zero counts as 15. The modes are the whole cell's, at the lower cutoff. Structures and charges are r²SCAN's. A metal counts as bonded to O and to H within 2.65 and 2.45 Å for In and 2.55 and 2.25 Å for Sb. A bond to O is broken or made if it passes that by 0.15 Å on both sides. Coordinates are in Å from the O, the vacant site, the H or the middle of two H.", "film's_making": "The film is modelled by 6 cubic and periodic cells of 160 atoms, with no surface and no hydrogen of their own. They're fully oxidised (In at +3, Sb at +5), so no cation dopes them, and they have no carriers. A learned potential cooled each from a melt, at 30 K/ps from 1,900 to 700 K, at no pressure. Its cations began mixed at random, and cells so small can't show whether they would separate. 4 more of this film's cells were dropped for an O–O bond. r²SCAN relaxed the cells to zero pressure, though a cube keeps a shear stress, mostly of 1 to 2 GPa, and aged them: it put a vacancy (neutral, and +2) or a proton at each O, or a hydride beside each metal atom, relaxed, undid that and relaxed again, and kept forms that were over 0.04 eV lower with no O–O or metal–metal bond. A wider search can still find lower ones. A sputtered or ALD film isn't made so, and its structure may differ.", "known_errors": "A random sample of defects was repeated, across some tens of amorphous oxides of In or Sn with various other cations. At the same structures, 55 r²SCAN barriers differed in VASP by 0.04 eV (root mean square; 5% of their mean). Against the RPA at the same structures, 227 barriers differed by 14% of their mean in r²SCAN, 8% in HSE06, 7% in DD-PBE0 and 18% in HISS (root mean squares). On average r²SCAN's were 7% lower, and HISS's 7% higher. The following tests are of the same methods in amorphous In–Ga–Zn oxides, and not in this film. At 34 sites r²SCAN's search was repeated with twice the effort and another seed. Of their 50 lowest barriers, 37 stayed within 0.05 eV. The rest moved by a median of 24%, and three several-fold, mostly as the defect began in another form. At the full cutoff and with opposite finite differences, 12 hops' r²SCAN prefactors moved by 0.08 of a decade (root mean square; 20%), but the harmonic approximation itself wasn't tested. Converged again in cells eight times as large, in r²SCAN at the lower cutoff, 61 barriers moved by 0.10 eV (root mean square; 12% of their mean), and most where the defect rearranges the film widely. Nine more had saddles whose filled level lay over r²SCAN's conduction edge or within 0.3 eV of it, and at least four of those ionised. Even with their electrons kept at the defect, the nine fell by 25% on average (17% in HSE06 at those structures), and two by over 75%. ", "lab_check": "Nothing that this method gives for defects in this film has been checked against measurements. Against six measured amorphous oxides with Sn or Mg, HSE06's gaps were on average 31% too narrow, and HISS's and DD-PBE0's 12 and 15% off (root mean squares). What follows is of the same method in oxides of In, Ga and Zn alone. We found no measurement of single hops in a film, or of H⁻'s, so only H⁺'s long-range diffusion was tested. For H⁺ in crystalline In₂O₃, HSE06's diffusivity at 450 °C was 6 times the measured one, within our bar of 30 times, but its activation energy was 44% (0.21 eV) too high, which misses our bar of 25%. In amorphous InGaZnO₄, HSE06's diffusivity (a geometric mean of eight cells) was off from four measured ones by a factor of 12 (from the logarithms' root mean square), within the bar of 30, being about 12 times too low at 100 °C and 19 times too high at 400. Its activation energy was 54% (0.44 eV) over the slope through those four, which misses the bar of 25%, and the other methods' were 46 to 68% over. The search was widened after the first comparison, in which HSE06 had a factor of 14 and 61%. The four are from one study, by way of a later paper's figure, of films rich in H whose ratio we took to be 1:1:1, and don't lie on one line: deuterium's slope up to 200 °C is 0.89 eV, and H's from 300 °C is 1.29. In crystalline ZnO, where we set no bar as measured slopes disagree, HSE06's diffusivity at 300 °C was about 85 times two measured ones, which traps may lower. Models of films' anneals and transistors' drift that were built on like calculations have missed their tests against measurements.", "cell": {"atoms": "In50 Sb10 O100", "side_Å": 12.94, "film's_density_g/cm³": 6.74}, "site": "cell 6, site 141, an O that was chosen at random, apart from its cell's others", "charges": [{"charge": "+1", "start": {"hydrogen_is": "a hydroxyl", "hydrogen": [{"nearest_O_Å": 0.994, "next_O_Å": 1.68, "between_those_O_Å": 2.62, "nearest_O's_metals": "In at 2.07 Å (5 O), In at 2.15 Å (5 O)", "Bader_charge_e": 0.63}]}, "search": "28 relaxations at neighbouring places, 63 NEBs and 65 saddles", "hops": [{"hop": "the proton moves to another O", "saddles_on_the_way": 4, "at_the_highest": "H turns on its O", "H_moves_Å": [4.66], "film's_change": {"furthest_move": "In by 0.75 Å", "move_over_0.5_Å": "1 In and 2 O", "bonds_broken": "2 In–O", "bonds_made": "3 In–O"}, "saddle": {"its_unstable_mode_moves_most": "H", "hydrogen": [{"nearest_O_Å": 0.967, "next_O_Å": 2.16, "between_those_O_Å": 2.97, "nearest_O's_metals": "In at 2.11 Å (6 O), In at 2.17 Å (6 O)", "Bader_charge_e": 0.56}], "atoms_within_3.5_Å_of_the_moving_H_xyz": "H 0.00 0.00 0.00; O -0.70 0.63 0.23; O 0.50 -1.48 -1.50; O 1.86 -0.74 1.24; In 0.45 -2.27 0.51; In 0.18 2.23 -0.82; In -2.59 -0.44 0.35; O 1.77 1.01 -1.75; O -1.60 -2.22 0.00; O 1.20 2.46 1.02; O -2.63 -0.43 -1.99; In 2.77 1.11 1.46; Sb 2.01 -0.85 -2.53; In -1.46 -2.10 -2.17; O -0.22 -2.47 2.46", "imaginary_wavenumber_cm⁻¹": 380}, "end": {"hydrogen_is": "a hydroxyl", "hydrogen": [{"nearest_O_Å": 0.981, "next_O_Å": 1.87, "between_those_O_Å": 2.84, "nearest_O's_metals": "In at 2.11 Å (5 O), In at 2.20 Å (6 O)", "Bader_charge_e": 0.59}]}, "end_over_the_start_eV": {"r²SCAN": 0.34, "HSE06": 0.45, "DD-PBE0": 0.46, "HISS": 0.59, "HSE06, relaxed": 0.46}, "barrier_eV": {"r²SCAN": 0.53, "HSE06": 0.61, "DD-PBE0": 0.62, "HISS": 0.72, "HSE06, relaxed": 0.62}, "barrier's_range_across_methods": {"eV": 0.19, "percent_of_their_mean": 31}, "zero-point_change_eV": -0.03, "other_saddles_that_slow_it": [{"over_r²SCAN's_highest_eV": {"r²SCAN": -0.01, "HSE06": -0.08, "DD-PBE0": -0.08, "HISS": -0.15}, "imaginary_wavenumber_cm⁻¹": 832, "zero-point_change_eV": -0.09, "prefactor_THz": {"100 °C": 32.0, "250 °C": 14.0, "400 °C": 9.3}}, {"over_r²SCAN's_highest_eV": {"r²SCAN": -0.06, "HSE06": -0.07, "DD-PBE0": -0.07, "HISS": -0.1}, "imaginary_wavenumber_cm⁻¹": 106, "zero-point_change_eV": 0.0, "prefactor_THz": {"100 °C": 3.4, "250 °C": 3.9, "400 °C": 4.2}}], "rates": {"100 °C": {"prefactor_THz": 10.0, "log10_of_the_rate_per_second": {"r²SCAN": 5.6, "HSE06": 4.6, "DD-PBE0": 4.6, "HISS": 3.2, "HSE06, relaxed": 4.6}, "range_in_decades": 2.4, "H's_rate_over_D's": 1.3}, "250 °C": {"prefactor_THz": 10.0, "log10_of_the_rate_per_second": {"r²SCAN": 7.6, "HSE06": 6.9, "DD-PBE0": 6.9, "HISS": 5.9, "HSE06, relaxed": 6.9}, "range_in_decades": 1.6, "H's_rate_over_D's": 1.4}, "400 °C": {"prefactor_THz": 11.0, "log10_of_the_rate_per_second": {"r²SCAN": 8.6, "HSE06": 8.2, "DD-PBE0": 8.1, "HISS": 7.4, "HSE06, relaxed": 8.1}, "range_in_decades": 1.2, "H's_rate_over_D's": 1.4}}, "notes": ["Its rates, and H's over D's (in r²SCAN), count the other saddles given too, while the barrier and the prefactor beside them are those of r²SCAN's highest alone. A height over it is from single points at both saddles, as the search left them, with spin tested only at a narrow gap. Relaxed HSE06 takes HSE06's."]}, {"hop": "the proton moves to another O", "saddles_on_the_way": 2, "H_moves_Å": [4.01], "film's_change": {"furthest_move": "O by 0.46 Å", "bonds_made": "1 In–O"}, "saddle": {"its_unstable_mode_moves_most": "H", "hydrogen": [{"nearest_O_Å": 1.153, "next_O_Å": 1.32, "between_those_O_Å": 2.43, "nearest_O's_metals": "In at 2.17 Å (6 O), In at 2.24 Å (5 O), In at 2.27 Å (5 O)", "Bader_charge_e": 0.59}], "atoms_within_3.5_Å_of_the_moving_H_xyz": "H 0.00 0.00 0.00; O -0.88 0.62 -0.41; O 1.07 -0.78 0.02; In 0.05 -0.66 -2.03; In 1.20 -0.42 2.17; In -0.26 2.52 0.62; O 0.37 1.50 2.26; In -2.86 -0.07 0.15; O -2.48 -1.78 -1.02; O 1.41 0.64 -2.87; O 1.10 3.11 -0.80; O -2.61 -1.40 1.78", "imaginary_wavenumber_cm⁻¹": 787}, "end": {"hydrogen_is": "a hydroxyl", "hydrogen": [{"nearest_O_Å": 0.981, "next_O_Å": 1.89, "between_those_O_Å": 2.83, "nearest_O's_metals": "In at 2.27 Å (5 O), In at 2.35 Å (6 O), In at 2.38 Å (5 O)", "Bader_charge_e": 0.58}]}, "end_over_the_start_eV": {"r²SCAN": 0.16, "HSE06": 0.19, "DD-PBE0": 0.19, "HISS": 0.24, "HSE06, relaxed": 0.18}, "barrier_eV": {"r²SCAN": 1.32, "HSE06": 1.41, "DD-PBE0": 1.41, "HISS": 1.57, "HSE06, relaxed": 1.4}, "barrier's_range_across_methods": {"eV": 0.24, "percent_of_their_mean": 17}, "zero-point_change_eV": -0.14, "other_saddles_that_slow_it": [{"over_r²SCAN's_highest_eV": {"r²SCAN": -0.02, "HSE06": -0.11, "DD-PBE0": -0.11, "HISS": -0.22}, "imaginary_wavenumber_cm⁻¹": 60, "zero-point_change_eV": 0.0, "prefactor_THz": {"100 °C": 10.0, "250 °C": 11.0, "400 °C": 11.0}}], "rates": {"100 °C": {"prefactor_THz": 2900.0, "log10_of_the_rate_per_second": {"r²SCAN": -4.6, "HSE06": -4.6, "DD-PBE0": -4.6, "HISS": -5.8, "HSE06, relaxed": -4.4}, "range_in_decades": 1.4, "H's_rate_over_D's": 1.0}, "250 °C": {"prefactor_THz": 1100.0, "log10_of_the_rate_per_second": {"r²SCAN": 0.5, "HSE06": 0.5, "DD-PBE0": 0.4, "HISS": -0.3, "HSE06, relaxed": 0.6}, "range_in_decades": 0.8, "H's_rate_over_D's": 1.0}, "400 °C": {"prefactor_THz": 700.0, "log10_of_the_rate_per_second": {"r²SCAN": 3.3, "HSE06": 3.3, "DD-PBE0": 3.2, "HISS": 2.8, "HSE06, relaxed": 3.4}, "range_in_decades": 0.6, "H's_rate_over_D's": 1.0}}, "notes": ["Its rates, and H's over D's (in r²SCAN), count the other saddle given too, while the barrier and the prefactor beside them are those of r²SCAN's highest alone. A height over it is from single points at both saddles, as the search left them, with spin tested only at a narrow gap. Relaxed HSE06 takes HSE06's."]}, {"hop": "the proton moves to another O", "saddles_on_the_way": 1, "H_moves_Å": [3.29], "film's_change": {"furthest_move": "O by 0.47 Å", "bonds_broken": "1 In–O", "bonds_made": "2 In–O"}, "saddle": {"its_unstable_mode_moves_most": "H", "hydrogen": [{"nearest_O_Å": 1.207, "next_O_Å": 1.23, "between_those_O_Å": 2.39, "nearest_O's_metals": "In at 2.03 Å (5 O), In at 2.04 Å (5 O)", "Bader_charge_e": 0.58}], "atoms_within_3.5_Å_of_the_moving_H_xyz": "H 0.00 0.00 0.00; O -0.17 0.48 -1.09; O 0.44 -0.79 0.84; In 1.05 -1.13 -1.33; In -0.31 0.78 1.99; O -2.18 0.34 1.14; O 1.62 1.58 1.71; O 2.90 -0.57 -0.40; In 2.56 -0.31 1.64; In -0.76 1.82 -2.50; In -2.65 -1.61 0.76", "imaginary_wavenumber_cm⁻¹": 1062}, "end": {"hydrogen_is": "a hydroxyl", "hydrogen": [{"nearest_O_Å": 0.97, "next_O_Å": 1.88, "between_those_O_Å": 2.76, "nearest_O's_metals": "In at 2.15 Å (6 O), In at 2.25 Å (5 O), In at 2.26 Å (5 O)", "Bader_charge_e": 0.61}]}, "end_over_the_start_eV": {"r²SCAN": -0.31, "HSE06": -0.29, "DD-PBE0": -0.3, "HISS": -0.34, "HSE06, relaxed": -0.29}, "barrier_eV": {"r²SCAN": 1.34, "HSE06": 1.32, "DD-PBE0": 1.33, "HISS": 1.34, "HSE06, relaxed": 1.31}, "barrier's_range_across_methods": {"eV": 0.03, "percent_of_their_mean": 2}, "zero-point_change_eV": -0.1, "rates": {"100 °C": {"prefactor_THz": 620.0, "log10_of_the_rate_per_second": {"r²SCAN": -3.4, "HSE06": -3.0, "DD-PBE0": -3.1, "HISS": -3.3, "HSE06, relaxed": -2.9}, "range_in_decades": 0.4, "H's_rate_over_D's": 5.0}, "250 °C": {"prefactor_THz": 190.0, "log10_of_the_rate_per_second": {"r²SCAN": 1.3, "HSE06": 1.6, "DD-PBE0": 1.5, "HISS": 1.4, "HSE06, relaxed": 1.6}, "range_in_decades": 0.3, "H's_rate_over_D's": 2.9}, "400 °C": {"prefactor_THz": 110.0, "log10_of_the_rate_per_second": {"r²SCAN": 4.0, "HSE06": 4.2, "DD-PBE0": 4.1, "HISS": 4.0, "HSE06, relaxed": 4.2}, "range_in_decades": 0.2, "H's_rate_over_D's": 2.3}}}]}, {"charge": "−1", "start": {"hydrogen_is": "H on metal", "hydrogen": [{"nearest_O_Å": 2.637, "its_metals": "In at 1.86 Å (5 O)", "Bader_charge_e": -0.47}]}, "search": "22 relaxations at neighbouring places, 10 NEBs and 15 saddles", "ionising": "It can give electrons to the conduction band, as it becomes a hydroxyl. In r²SCAN the lowest such way found has its top 0.64 eV over the start. That is only an upper bound, and has no rate, since the band lies well over its true edge at this k-point.", "hops": "None with a converged saddle and its electrons trapped all the way was found within about 2.5 eV, which doesn't show that there is none."}], "note_on_the_runs": "A run of rough relaxations has up to four, with the time of all and the steps of the longest.", "run_times": ["rough r²SCAN relaxations of a search, in our DFT code, 13 runs (161 atoms): 269 to 1,372 s each on 4 vCPUs (AMD EPYC, Intel Xeon).", "rough r²SCAN bands, with their saddles and descents, in our DFT code, 73 runs (161 atoms): 177 to 10,698 s each on 4 vCPUs (AMD EPYC, Intel Xeon).", "r²SCAN saddle search and single point, in our DFT code, 4 runs (161 atoms): 338 to 492 s each on 8 vCPUs (AMD EPYC, Intel Xeon).", "single points in HSE06, DD-PBE0, HISS, with the search for lower states, in our DFT code, 6 runs (161 atoms): 617 to 1,337 s each on 16 vCPUs (AMD EPYC, Intel Xeon).", "HSE06 saddle search and single point, in our DFT code, 3 runs (161 atoms): 924 to 1,477 s each on 16 vCPUs (Intel Xeon).", "r²SCAN relaxation and single point, in our DFT code, 3 runs (161 atoms): 165 to 318 s each on 8 vCPUs (AMD EPYC).", "HSE06 relaxation and single point, in our DFT code, 3 runs (161 atoms): 733 to 799 s each on 16 vCPUs (Intel Xeon).", "the whole cell's rough r²SCAN force constants, by finite differences, in our DFT code, 8 runs (161 atoms): 170 to 204 s each on one H100.", "single points in r²SCAN, HSE06, DD-PBE0, HISS, with the search for lower states, in our DFT code, 6 runs (161 atoms): 40 to 41 s each on one H100."]}